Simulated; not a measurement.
{"formula": "Mg3Ir2P2", "space_group": "Cmcm", "property": "relaxed structure and formation energy", "method": {"name": "r²SCAN", "program": "dft", "known_error": "On compounds other than oxides and halides in our tests, it missed measured formation enthalpies by 0.06 eV per atom and volumes by 1.6% on average. Its competing phases and elements may have used any of our builds. Put on one zero, their energies agreed within 0.13 meV per atom in nine of ten, but about one magnetic run in fifty ended in another state."}, "notes": ["A learned potential took the relaxation's first steps, and DFT finished it. No distortion of lower symmetry was looked for, except any that an order of spins or orbitals brings, so the crystal may be unstable against one.", "The values with spin–orbit coupling rest on a further run, with no atom moved. All the others leave it out.", "The hull is built from a list of measured and predicted phases of these elements, in the same method. Most of those were relaxed by a learned potential and then loosely by DFT, which in a few left the potential's cell as it was.", "In our tests the cohesive energies of 22 transition metals missed by 0.4 eV per atom on average, and a compound carries its elements' errors in proportion.", "The states at the Fermi level are averaged over about 0.1 eV.", "A label such as Mg1 counts that element's sites, in the structure's order.", "The formation energy is relative to hcp Mg, fcc Ir and black P (measured enthalpies usually start from red P or else from white P, which lies higher).", "Our list of phases has no other structure of this formula, so none was compared."], "values": {"formation_energy_eV_per_atom": -0.657, "energy_above_hull_meV_per_atom": 42, "cohesive_energy_eV_per_atom": 4.39, "band_gap_eV": 0.0, "states_at_fermi_level_per_eV_per_atom": 0.26, "unenhanced_sommerfeld_coefficient_mJ_per_K2_per_mol_of_atoms": 0.61, "density_g_per_cm3": 7.56, "volume_Å3_per_atom": 16.29, "magnetic_order": "none", "formation_energy_with_spin_orbit_eV_per_atom": -0.649, "band_gap_with_spin_orbit_eV": 0.0, "states_at_fermi_level_with_spin_orbit_per_eV_per_atom": 0.27, "dimensions_of_bonding": 3, "is_polar": false, "nearest_neighbours_Å": {"Ir–P": 2.28, "Mg–Ir": 2.72, "Mg–P": 2.73}, "neighbours": {"Mg1": "3 Ir (2 at 2.72 and 1 at 2.74 Å), 4 P at 2.89 Å and 4 Mg at 3.17 Å", "Mg2": "4 P (2 at 2.73, 1 at 2.74 and 1 at 2.89 Å), 5 Ir (2 at 2.80, 2 at 3.00 and 1 at 3.15 Å) and 2 Mg at 3.17 Å", "Ir1": "4 P at 2.36 Å and 4 Mg at 3.00 Å [IrP₄ square, angles 79 to 101°]", "Ir2": "2 P at 2.28 Å (125° apart) and 7 Mg (2 at 2.72, 1 at 2.74 and 4 at 2.80 Å)", "P": "3 Ir (1 at 2.28 and 2 at 2.36 Å) and 6 Mg (2 at 2.73, 1 at 2.74 and 3 at 2.89 Å)"}, "shortest_distances_of_other_pairs_Å": {"Ir–Ir": 3.65}, "lowest_mixture_of_other_formulas": [{"formula": "Mg3Ir3P2", "space_group": "Pnma", "share_of_atoms": 0.762, "formation_energy_eV_per_atom": -0.66, "structure_is_by_analogy": true}, {"formula": "Mg3P2", "space_group": "Ia-3", "share_of_atoms": 0.238, "formation_energy_eV_per_atom": -0.824, "structure_is_from": "the Materials Project"}], "energy_above_that_mixture_meV_per_atom": 42}, "structure": {"cell": {"a": 3.647, "b": 9.515, "c": 13.144}, "sites": [["Mg", "4c", 0, 0.0167, 0.25], ["Mg", "8f", 0, 0.2974, 0.6058], ["Ir", "4a", 0, 0, 0], ["Ir", "4c", 0, 0.3046, 0.25], ["P", "8f", 0, 0.4154, 0.0964]], "relaxed_in": "r²SCAN", "before_relaxation": {"source": "a calculated one from the Open Quantum Materials Database", "space_group": "Cmcm", "cell": {"a": 3.678, "b": 9.496, "c": 13.298}, "sites": [["Mg", "4c", 0, 0.022, 0.25], ["Mg", "8f", 0, 0.2926, 0.6055], ["Ir", "4a", 0, 0, 0], ["Ir", "4c", 0, 0.3091, 0.25], ["P", "8f", 0, 0.4192, 0.0966]]}}, "notes_on_the_results": {"notes": ["Through its 4 P, Mg1 shares edges with 4 Mg and 4 Ir, and corners with 12 Mg (Mg–P–Mg 69 to 141°) and 4 Ir. Through its 4 P, Mg2 shares edges with 4 Mg and 3 Ir, and corners with 12 Mg (Mg–P–Mg 69 to 141°) and 6 Ir. Through its 4 P, Ir1 shares edges with 8 Mg and 2 Ir, and corners with 8 Mg and 4 Ir (Ir–P–Ir 129°). Through its 2 P, Ir2 shares edges with 2 Mg, and corners with 8 Mg and 4 Ir (Ir–P–Ir 129°).", "The relaxed crystal is itself among the listed phases, one from OQMD.", "No moments survive from a start with parallel spins.", "It has no gap, as the valence and conduction bands overlap, by at least 0.63 eV.", "With spin–orbit coupling it has no gap, as the valence and conduction bands overlap by at least 0.47 eV. Without it there is none, as they overlap by at least 0.63 eV. The two overlaps come from different k-points, so a change in them needn't all be the coupling's."]}, "run_times": {"relaxation_and_ground_state": ["The learned potential PET-MAD, first guess at the structure, which DFT may not use (14 atoms): 11 s on 4 vCPUs (Intel Xeon).", "r²SCAN single point, 4 runs (14 atoms): from 11 s (40 k-points, spin-polarised) to 31 s (480 k-points) on 4 vCPUs, summing to 79 s.", "r²SCAN relaxation (14 atoms, 160 k-points, 7 steps): 17 s on 16 vCPUs (AMD EPYC).", "r²SCAN single point with band energies, 3 runs (14 atoms, 192 k-points): from 16 s (bands at 42 k-points) to 44 s (bands at 198 k-points) on 4 vCPUs, summing to 91 s.", "r²SCAN single point with band energies (14 atoms, 192 k-points, bands at 589 k-points): 25 s on 16 vCPUs (AMD EPYC).", "r²SCAN single point with density of states (14 atoms, 96 k-points, 768-point k-mesh for the density of states): 40 s on 4 vCPUs (Intel Xeon Platinum 8488C).", "r²SCAN+SOC single point with density of states (14 atoms, 96 k-points, 768-point k-mesh for the density of states): 4 s on one H100 GPU.", "r²SCAN+SOC single point with band energies (14 atoms, 96 k-points, bands at 14 k-points): 31 s on 4 vCPUs (AMD EPYC 9R45).", "Together these used 28 vCPU-minutes and 4 s of an H100."]}}